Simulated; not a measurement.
{"formula": "GeAsTe3", "space_group": "P-31m", "property": "surface energy and band edges", "of": {"face": "(1 0 -1 2)", "termination": "Te, with Te at 1.09 Å, GeAs at 1.68 Å, Te at 2.18 Å and Te at 3.07 Å beneath it as cut"}, "method": {"name": "r²SCAN+rVV10 on a slab, with HSE06 for the band edges that are marked so", "program": "dft", "known_error": "In our tests on ten faces, ionisation energies were on average 0.4 eV off in HSE06 and 0.8 in r²SCAN, and up to 1.1 and 1.7 too low (MgO), and seven faces' affinities 0.3 and 0.4 eV off on average, and up to 0.9 and 1.2; the surface energy is untested."}, "notes": ["Layers, chains or molecules can stay where the learned potential left them, with forces under the limit, so the outer atoms' moves are unsure.", "The cut isn't flat, but goes round some atoms.", "The cut breaks 4.0 As–Te (2.94 Å) bonds per nm², for the two new faces together.", "The slab is bare and stoichiometric. A learned potential (PET-OMat) chose its cut and starting positions, from which r²SCAN+rVV10 relaxed it, with its middle held. A reconstruction may have been missed.", "The values leave out spin–orbit coupling."], "caution": "Some of these results are doubtful; see the notes after them.", "values": {"surface_energy_J_per_m2": 0.29, "ionisation_energy_eV": 4.79, "electron_affinity_eV": 4.37, "ionisation_energy_hse06_eV": 4.93, "electron_affinity_hse06_eV": 4.27, "gap_at_face_eV": 0.42, "tensile_surface_stress_averaged_over_directions_N_per_m": 0.1, "outer_atoms_move_out_from_slab_middle_A": {"Te": -0.07}}, "structure": {"cell": {"a": 7.033, "c": 7.112}, "sites": [["Ge", "2e", 0, 0, 0.1668], ["As", "2c", "1/3", "2/3", 0], ["Te", "6k", 0.355, 0, 0.2624]], "relaxed_in": "r²SCAN+rVV10", "starting_structure": "a guess, made by putting other elements into another crystal's structure, and relaxing or resizing it with learned potentials", "slab": {"atoms": 60, "thickness_A": 18.4, "surface_cell": {"a": 7.03, "b": 14.11, "gamma": 90.0}}}, "ground_state": {"method": "r²SCAN+rVV10", "program": "dft", "energy_above_hull_meV_per_atom": 15, "magnetic_order": "none"}, "notes_on_the_results": {"notes": ["Another cut of this face, which the learned potential puts about as low or lower, wasn't calculated to the end or failed a check.", "The remaining notes are on the crystal's structure and ground state.", "In r²SCAN+rVV10, a gap as narrow as this crystal's is often half the real one, or less."]}, "run_times": {"this_property": ["The learned potential PET-OMat, first guess at the structure, which DFT may not use (10 atoms): 9 s on 4 vCPUs (Intel Xeon).", "The learned potential PET-OMat, screening and relaxations of candidate slabs, 3 runs (at most 128 atoms): from 41 s (1 face) to 2.6 min (13 faces) on 16 vCPUs, summing to 4.6 min.", "r²SCAN+rVV10 relaxation in a fixed cell, 7 runs (cell with vacuum): from 14 s (20 atoms, 16 k-points, 5 steps) to 4.3 min (80 atoms, 8 k-points, 7 steps) on 16 vCPUs (AMD EPYC), summing to 14 min.", "r²SCAN+rVV10 single point, 5 runs: from 13 s (20 atoms, 9 k-points, cell with vacuum) to 41 s (10 atoms, 128 k-points) on 4 vCPUs (AMD EPYC), summing to 2.2 min.", "r²SCAN+rVV10 single point, 8 runs (cell with vacuum): from 12 s (30 atoms, 16 k-points) to 2.1 min (80 atoms, 8 k-points) on 16 vCPUs (AMD EPYC), summing to 6.0 min.", "r²SCAN+rVV10 single point with band energies, 3 runs (cell with vacuum): from 17 s (30 atoms, 16 k-points, bands at 7 k-points) to 4.5 min (80 atoms, 8 k-points, bands at 11 k-points) on 16 vCPUs (AMD EPYC), summing to 7.0 min.", "r²SCAN+rVV10 single point with band energies (10 atoms, 4×4×4 k-mesh, bands at 1 k-point): 10 s on 4 vCPUs (AMD EPYC).", "HSE06 single point with band energies (10 atoms, 4×4×4 k-mesh, bands at 4 k-points): 39 s on 16 vCPUs (AMD EPYC).", "HSE06 single point (20 atoms, 9 k-points, cell with vacuum): 3.0 min on 16 vCPUs (AMD EPYC).", "HSE06 single point, 2 runs (cell with vacuum): 2.2 h (40 atoms, 6 k-points) and 2.4 h (50 atoms, 3 k-points) on 32 vCPUs (AMD EPYC).", "Together these used 156 vCPU-hours.", "These runs were for 4 cuts of its faces together."]}}